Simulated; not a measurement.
{"series": "CH3* → CH2* + H*, on the clean faces of conductors", "what_changes": "the face", "about": "These values are gathered from the members' own records, and the series may have further members that aren't given here. A pair of members is compared in the methods that have both. The methods disagree on it if two put it in opposite orders, each by more than any stated margin, and it's otherwise too close to tell if one is within that margin. Signs are counted likewise. A percentage is null where the mean size is within the margin. Agreement between methods doesn't show that they're right.", "quantities": [{"quantity": "the reaction's energy, in eV", "methods_and_checks": ["Plane-wave PAW DFT. rev-vdW-DF2 made the structures and vibrations, from starts that learned potentials proposed, and r²SCAN+rVV10, optB88-vdW and RPBE are single points on those structures. optB88-vdW is close kin to rev-vdW-DF2, so their agreement shows little, and RPBE has no dispersion, so it binds large fragments too weakly. A star marks what is adsorbed. Each fragment is alone in its cell on a clean face, where a film that grows is crowded and rough. Energies are electronic, with no zero-point energy unless they say so. Against 9 binding energies of H, O and small molecules on Ru, Rh and Ir, derived from measurements, the mean absolute error was 0.33 eV (29% of the mean size) in rev-vdW-DF2, 0.49 (43%) in r²SCAN+rVV10, 0.33 (29%) in optB88-vdW and 0.29 (25%) in RPBE. In rev-vdW-DF2, all of them were too strong. RPBE's error is mostly that of NH₃ and two alkanes, which it binds too weakly or not at all. In rev-vdW-DF2, 7 differences between them of over 0.2 eV (0.61 on average) were 25% off, and 100% had the right sign. So rev-vdW-DF2 missed our pass mark (0.2 eV and 25%, with differences under 50% off and 85% right in sign). Trends between faces are barely tested. No measured case had a halogen, a precursor or a large ligand, or was on Mo or a compound."], "members": [{"member": "Al₃Sc(111)", "rev-vdW-DF2": -0.32, "r²SCAN+rVV10": -0.38, "optB88-vdW": -0.34, "RPBE": -0.17}, {"member": "Al₃Ta(110)", "rev-vdW-DF2": 0.58, "r²SCAN+rVV10": 0.62, "optB88-vdW": 0.56, "RPBE": 0.72}, {"member": "Al₃Ti(110)", "rev-vdW-DF2": 0.15, "r²SCAN+rVV10": 0.12, "optB88-vdW": 0.17, "RPBE": 0.5}, {"member": "C49-TiSi₂(021)", "rev-vdW-DF2": 0.42, "r²SCAN+rVV10": 0.42, "optB88-vdW": 0.41, "RPBE": 0.51}, {"member": "C54-TiSi₂(111)", "rev-vdW-DF2": 0.33, "r²SCAN+rVV10": 0.39, "optB88-vdW": 0.35, "RPBE": 0.55}, {"member": "C54-TiSi₂(131)", "rev-vdW-DF2": 0.02, "r²SCAN+rVV10": 0.04, "optB88-vdW": 0.06, "RPBE": 0.19}, {"member": "Co(0001)", "rev-vdW-DF2": 0.1, "r²SCAN+rVV10": 0.29, "optB88-vdW": 0.14, "RPBE": 0.22}, {"member": "CoAl(110)", "rev-vdW-DF2": -0.11, "r²SCAN+rVV10": -0.19, "optB88-vdW": -0.01, "RPBE": -0.02}, {"member": "CoSi(100)", "rev-vdW-DF2": 0.46, "r²SCAN+rVV10": 0.53, "optB88-vdW": 0.46, "RPBE": 0.51}, {"member": "CoSi₂(110)", "rev-vdW-DF2": -0.05, "r²SCAN+rVV10": -0.19, "optB88-vdW": -0.01, "RPBE": 0.07}, {"member": "CoSi₂(111)", "rev-vdW-DF2": 0.32, "r²SCAN+rVV10": 0.25, "optB88-vdW": 0.4, "RPBE": 0.43}, {"member": "CsCl-type RuSi(110)", "rev-vdW-DF2": 0.42, "r²SCAN+rVV10": 0.35, "optB88-vdW": 0.51, "RPBE": 0.71}, {"member": "Cu(111)", "rev-vdW-DF2": 0.78, "r²SCAN+rVV10": 0.71, "optB88-vdW": 0.83, "RPBE": 0.87}, {"member": "D0₂₃-ZrAl₃(110)", "rev-vdW-DF2": -0.19, "r²SCAN+rVV10": -0.21, "optB88-vdW": -0.19, "RPBE": -0.04}, {"member": "HfN(100)", "rev-vdW-DF2": 0.74, "r²SCAN+rVV10": 0.5, "optB88-vdW": 0.63, "RPBE": 0.82}, {"member": "HfSi(210)", "rev-vdW-DF2": -0.16, "r²SCAN+rVV10": -0.17, "optB88-vdW": -0.16, "RPBE": -0.04}, {"member": "Ir(100)", "rev-vdW-DF2": -0.41, "r²SCAN+rVV10": -0.46, "optB88-vdW": -0.39, "RPBE": -0.36}, {"member": "Ir(111)", "rev-vdW-DF2": -0.09, "r²SCAN+rVV10": -0.17, "optB88-vdW": 0.0, "RPBE": 0.06}, {"member": "Ir(211)", "rev-vdW-DF2": -0.44, "r²SCAN+rVV10": -0.48, "optB88-vdW": -0.43, "RPBE": -0.4}, {"member": "IrAl(110)", "rev-vdW-DF2": -0.05, "r²SCAN+rVV10": -0.17, "optB88-vdW": 0.07, "RPBE": 0.08}, {"member": "IrSi(011)", "rev-vdW-DF2": 0.6, "r²SCAN+rVV10": 0.44, "optB88-vdW": 0.77, "RPBE": 0.86}, {"member": "MnP-type RhSi(011)", "rev-vdW-DF2": 0.8, "r²SCAN+rVV10": 0.81, "optB88-vdW": 0.81, "RPBE": 0.98}, {"member": "Mo(110)", "rev-vdW-DF2": -0.24, "r²SCAN+rVV10": -0.32, "optB88-vdW": -0.21, "RPBE": -0.2}, {"member": "Mo(111)", "rev-vdW-DF2": -0.08, "r²SCAN+rVV10": -0.08, "optB88-vdW": -0.07, "RPBE": -0.05}, {"member": "Mo(321)", "rev-vdW-DF2": -0.08, "r²SCAN+rVV10": -0.16, "optB88-vdW": -0.02, "RPBE": 0.04}, {"member": "Mo₃Si(110)", "rev-vdW-DF2": 0.63, "r²SCAN+rVV10": 0.65, "optB88-vdW": 0.71, "RPBE": 0.88}, {"member": "Mo₅Si₃(110)", "rev-vdW-DF2": -0.02, "r²SCAN+rVV10": -0.08, "optB88-vdW": -0.02, "RPBE": -0.09}, {"member": "NbSi₂(10-12)", "rev-vdW-DF2": 0.09, "r²SCAN+rVV10": 0.06, "optB88-vdW": 0.11, "RPBE": 0.25}, {"member": "Ni(111)", "rev-vdW-DF2": 0.02, "r²SCAN+rVV10": 0.12, "optB88-vdW": 0.07, "RPBE": 0.12}, {"member": "NiAl(100)", "rev-vdW-DF2": -0.2, "r²SCAN+rVV10": -0.18, "optB88-vdW": -0.26, "RPBE": -0.08}, {"member": "NiAl(110)", "rev-vdW-DF2": 0.4, "r²SCAN+rVV10": 0.36, "optB88-vdW": 0.43, "RPBE": 0.53}, {"member": "NiSi(010)", "rev-vdW-DF2": -0.01, "r²SCAN+rVV10": -0.12, "optB88-vdW": -0.01, "RPBE": 0.09}, {"member": "NiSi(111)", "rev-vdW-DF2": 0.17, "r²SCAN+rVV10": 0.06, "optB88-vdW": 0.18, "RPBE": 0.32}, {"member": "NiSi₂(111)", "rev-vdW-DF2": 1.03, "r²SCAN+rVV10": 1.08, "optB88-vdW": 1.02, "RPBE": 1.15}, {"member": "Ni₂Al₃(10-11)", "rev-vdW-DF2": -0.02, "r²SCAN+rVV10": 0.0, "optB88-vdW": -0.07, "RPBE": 0.02}, {"member": "Pt(111)", "rev-vdW-DF2": 0.09, "r²SCAN+rVV10": -0.02, "optB88-vdW": 0.22, "RPBE": 0.28}, {"member": "PtSi(011)", "rev-vdW-DF2": 0.87, "r²SCAN+rVV10": 0.83, "optB88-vdW": 0.9, "RPBE": 1.0}, {"member": "Rh(100)", "rev-vdW-DF2": -0.22, "r²SCAN+rVV10": -0.33, "optB88-vdW": -0.08, "RPBE": -0.04}, {"member": "Rh(111)", "rev-vdW-DF2": -0.18, "r²SCAN+rVV10": -0.23, "optB88-vdW": -0.12, "RPBE": -0.14}, {"member": "Rh(211)", "rev-vdW-DF2": -0.07, "r²SCAN+rVV10": -0.1, "optB88-vdW": -0.07, "RPBE": -0.03}, {"member": "RhAl(110)", "rev-vdW-DF2": 0.26, "r²SCAN+rVV10": 0.29, "optB88-vdW": 0.32, "RPBE": 0.34}, {"member": "Ru(0001)", "rev-vdW-DF2": -0.19, "r²SCAN+rVV10": -0.24, "optB88-vdW": -0.13, "RPBE": -0.12}, {"member": "Ru(10-11)", "rev-vdW-DF2": -0.28, "r²SCAN+rVV10": -0.34, "optB88-vdW": -0.21, "RPBE": -0.23}, {"member": "Ru(10-15)", "rev-vdW-DF2": -0.12, "r²SCAN+rVV10": -0.19, "optB88-vdW": 0.0, "RPBE": 0.06}, {"member": "RuAl(100)", "rev-vdW-DF2": 0.78, "r²SCAN+rVV10": 1.02, "optB88-vdW": 0.7, "RPBE": 0.83}, {"member": "RuAl(110)", "rev-vdW-DF2": -0.27, "r²SCAN+rVV10": -0.37, "optB88-vdW": -0.24, "RPBE": -0.24}, {"member": "ScSi(010)", "rev-vdW-DF2": 0.62, "r²SCAN+rVV10": 0.65, "optB88-vdW": 0.62, "RPBE": 0.77}, {"member": "TaSi₂(10-12)", "note": "CH2* moves an atom of the slab by 0.92 Å, so it doesn't simply lie on the face as that was cut.", "rev-vdW-DF2": 0.15, "r²SCAN+rVV10": 0.18, "optB88-vdW": 0.14, "RPBE": 0.36}, {"member": "TiN(100)", "rev-vdW-DF2": 1.52, "r²SCAN+rVV10": 1.59, "optB88-vdW": 1.57, "RPBE": 1.81}, {"member": "TiSi(210)", "rev-vdW-DF2": 0.0, "r²SCAN+rVV10": 0.0, "optB88-vdW": 0.01, "RPBE": 0.13}, {"member": "Ti₅Si₃(0001)", "note": "CH3* has no spin in r²SCAN+rVV10, which would make the slab a stronger magnet. Its energy includes rev-vdW-DF2's change with spin less the clean slab's, of -0.03 eV. CH3* had the program's warning on its electronic state: unconfirmed state. CH2* has no spin in r²SCAN+rVV10, which would make the slab a stronger magnet. Its energy includes rev-vdW-DF2's change with spin less the clean slab's, of -0.01 eV. CH2* had the program's warning on its electronic state: unconfirmed state. H* has no spin in r²SCAN+rVV10, which would make the slab a stronger magnet. Its energy includes rev-vdW-DF2's change with spin less the clean slab's, of -0.03 eV. H* had the program's warning on its electronic state: changed order, unconfirmed state.", "rev-vdW-DF2": -0.64, "r²SCAN+rVV10": -0.66, "optB88-vdW": -0.59, "RPBE": -0.45}, {"member": "W(110)", "rev-vdW-DF2": -0.43, "r²SCAN+rVV10": -0.52, "optB88-vdW": -0.39, "RPBE": -0.39}, {"member": "ZrSi₂(021)", "rev-vdW-DF2": 0.31, "r²SCAN+rVV10": 0.3, "optB88-vdW": 0.3, "RPBE": 0.39}, {"member": "hexagonal MoSi₂(10-11)", "rev-vdW-DF2": -0.04, "r²SCAN+rVV10": -0.11, "optB88-vdW": -0.03, "RPBE": 0.07}, {"member": "tetragonal MoSi₂(110)", "rev-vdW-DF2": -0.06, "r²SCAN+rVV10": -0.09, "optB88-vdW": -0.01, "RPBE": 0.07}, {"member": "tetragonal MoSi₂(112)", "rev-vdW-DF2": 0.45, "r²SCAN+rVV10": 0.42, "optB88-vdW": 0.46, "RPBE": 0.61}, {"member": "tetragonal WSi₂(112)", "note": "CH2* moves distant atoms of the slab by up to 0.41 Å, so its energy may include a change of the face itself.", "rev-vdW-DF2": 0.41, "r²SCAN+rVV10": 0.34, "optB88-vdW": 0.42, "RPBE": 0.57}, {"member": "β-Mo₂N(001)", "rev-vdW-DF2": -0.22, "r²SCAN+rVV10": -0.15, "optB88-vdW": -0.08, "RPBE": 0.0}, {"member": "γ-TiAl(110)", "rev-vdW-DF2": -0.66, "r²SCAN+rVV10": -0.76, "optB88-vdW": -0.56, "RPBE": -0.19}, {"member": "δ-Ni₂Si(100)", "rev-vdW-DF2": 0.46, "r²SCAN+rVV10": 0.48, "optB88-vdW": 0.49, "RPBE": 0.47}, {"member": "ε-TaN(10-11)", "rev-vdW-DF2": -0.65, "r²SCAN+rVV10": -0.64, "optB88-vdW": -0.59, "RPBE": -0.4}, {"member": "η₂-CuAl(001)", "rev-vdW-DF2": 0.47, "r²SCAN+rVV10": 0.65, "optB88-vdW": 0.37, "RPBE": 0.61}, {"member": "θ-CuAl₂(001)", "rev-vdW-DF2": -0.02, "r²SCAN+rVV10": -0.15, "optB88-vdW": -0.06, "RPBE": 0.11}, {"member": "θ-CuAl₂(101)", "rev-vdW-DF2": 0.57, "r²SCAN+rVV10": 0.5, "optB88-vdW": 0.6, "RPBE": 0.72}]}, {"quantity": "the barrier, as the rise from the reactants to the highest of them, the top and the products, in eV"}]}